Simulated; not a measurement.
{"formula": "TaSe2", "space_group": "Fmm2", "property": "magnetic ordering temperature, exchange couplings and magnons", "method": {"name": "r²SCAN linear response, with a classical Monte Carlo", "program": "The DFT code and UppASD 6.0.2"}, "notes": ["These values belong to the calculated collinear order, which may well not be the real one, and another order would have others.", "The spins are turned slightly, with all the electrons free to relax, and the energy is mapped on E = −Σ J e·e over pairs of unit vectors, so a positive J favours parallel spins.", "The Curie–Weiss temperature is much rougher than an ordering temperature, and can have the wrong sign where couplings compete.", "A coupling's neighbours are the number of such pairs that an atom of its first site has, on average.", "With the same couplings, quantum spins S would have mean-field and Curie–Weiss temperatures (S + 1)/S times as large as these classical ones.", "The values leave out spin–orbit coupling.", "The remaining notes are on the crystal's structure and ground state.", "The magnetic orders were compared without spin–orbit coupling, which is strong on Ta, and can change which is lowest.", "r²SCAN+rVV10 can choose the wrong magnetic order, or give one to a crystal that really has none."], "caution": "Some of these results are doubtful; see the notes after them.", "structure": {"cell": {"a": 3.463, "b": 13.163, "c": 5.955}, "sites": [["Ta", "4a", 0, 0, 0], ["Se", "8c", 0, 0.1266, 0.3329]], "relaxed_in": "r²SCAN+rVV10", "starting_structure": "a calculated one from the Open Quantum Materials Database"}, "values": {"neel_temperature_K": 99, "mean_field_temperature_K": 249, "curie_weiss_temperature_K": 93, "model_keeps_the_order": true, "magnon_bandwidth_meV": 216, "mean_spins_with_what_they_induce_μB": {"Ta": 1.33}, "chief_couplings": [{"pair": "Ta–Ta", "distance_Å": 3.46, "neighbours": 2, "spins": "parallel", "J_meV": 30.3}, {"pair": "Ta–Ta", "distance_Å": 5.96, "neighbours": 2, "spins": "opposed", "J_meV": 2.8}, {"pair": "Ta–Ta", "distance_Å": 6.89, "neighbours": 4, "spins": "opposed", "J_meV": -3.0}, {"pair": "Ta–Ta", "distance_Å": 6.93, "neighbours": 2, "spins": "parallel", "J_meV": -8.9}, {"pair": "Ta–Ta", "distance_Å": 9.04, "neighbours": 8, "spins": "parallel", "J_meV": 0.16}, {"pair": "Ta–Ta", "distance_Å": 9.13, "neighbours": 4, "spins": "opposed", "J_meV": -5.1}, {"pair": "Ta–Ta", "distance_Å": 11.91, "neighbours": 2, "spins": "parallel", "J_meV": -1.9}]}, "ground_state": {"method": "r²SCAN+rVV10", "program": "dft", "energy_above_hull_meV_per_atom": 0, "magnetic_order": "antiferromagnetic"}, "notes_on_the_results": {"notes": ["In this calculation it is an insulator, with a gap of 0.24 eV. That is judged on a k-mesh, between whose points so narrow a gap may close. The moment on Ta (0.19 μB) counts as induced, and not as a spin. Induced moments are by Hirshfeld's partitioning.", "All of one atom's couplings add up to: Ta +64.3 meV. In such a sum each counts as positive where it favours this order. The model fades them out between 7 and 14 Å, and each sum is of the faded ones, though the chief couplings are given whole. In the model, parallel spins lie 20 meV per spin above this order, with the structure held.", "In the model this order is stable against every small turn, so no spiral, canting or other order lies lower.", "In one direction its order has next to no stiffness, since its layers or chains are hardly coupled or since couplings cancel, and a lone layer or chain of such spins never quite orders. So the Monte Carlo's figure is only an estimate: the temperature at which the order spreads across the finite sample that was simulated, or across one of its layers. Whether and where the real crystal orders would depend on its anisotropy and on quantum fluctuations, which are left out.", "The magnons are from linear spin-wave theory without anisotropy, and long waves travel at 28 km/s in the fastest direction and 2.1 in the slowest. But the long waves depend too much on distant couplings for that to be given as a value.", "The response is on a k-mesh of 144 points, with a smearing of 0.05 eV.", "Moments on 4d and 5d elements, here Ta, often shrink when they're turned far, which this model leaves out.", "The remaining notes are on the crystal's structure and ground state.", "The crystal's relaxation moved far from the starting structure.", "The crystal's relaxation began in space group Cmm2 with 6 atoms in the primitive cell, and ended within 0.03 Å of the higher symmetry of space group Fmm2.", "Calculated moments can open a gap as narrow as this crystal's in one that is really a metal, as r²SCAN's do in TaSe₂, though a real gap may also be wider."]}, "run_times": {"this_property": ["r²SCAN single point (12 atoms, 81 k-points, spin-polarised, light settings): 15 s on 4 vCPUs (AMD EPYC).", "r²SCAN single point with exchange couplings (12 atoms, 144 k-points, spin-polarised): 7.8 min on 16 vCPUs (Intel Xeon).", "UppASD, classical Heisenberg Monte Carlo temperature scan with the model's ground state and spin waves (2 spins and 86 couplings per cell, supercells of some thousands of spins): 2.7 min on 2 vCPUs (AMD EPYC).", "Together these used 2.2 vCPU-hours."]}}